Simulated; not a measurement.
{"formula": "Ba8RhAu2", "space_group": "C2/m", "property": "electric field gradients and quadrupole couplings", "method": {"name": "r²SCAN+rVV10", "program": "dft", "known_error": "In our tests on 74 crystals, 83 quadrupole couplings of various elements lay typically 10% from the measured ones, and within 25% four times in five, though small ones can be far off."}, "notes": ["The gradients are for atoms at rest. Vzz is the tensor's principal value of largest size. A coupling is the size of eQVzz/h, for the isotope's tabulated quadrupole moment Q (Stone, IAEA, INDC(NDS)-0833, 2021). A site's number counts its element's sites in the structure's order. The gradients are calculated with harder PAW data than usual, which can change the gradients at elements other than Au by about a tenth.", "Spin–orbit coupling is left out, which can move the gradients at and beside Au. In our tests it moved some heavy elements' by next to nothing, and Bi's in Bi₂Se₃ by over half."], "caution": "Some of these results are doubtful; see the notes after them.", "structure": {"cell": {"a": 15.105, "b": 9.163, "c": 7.84, "beta": 91.37}, "sites": [["Ba", "4i", 0.1201, 0, 0.3085], ["Ba", "4i", 0.3701, 0, 0.6585], ["Ba", "8j", 0.1185, 0.237, 0.8412], ["Rh", "2a", 0, 0, 0], ["Au", "4i", 0.2596, 0, 0.9977]], "relaxed_in": "r²SCAN+rVV10", "starting_structure": "a calculated one from the Alexandria database"}, "values": {"sites": {"Ba1": {"Vzz_1e21_V_per_m2": -2.49, "asymmetry": 0.66, "isotope": "137Ba", "quadrupole_coupling_size_MHz": 14.2, "highest_NQR_line_MHz": 7.61}, "Ba2": {"Vzz_1e21_V_per_m2": -4.02, "asymmetry": 0.33, "isotope": "137Ba", "quadrupole_coupling_size_MHz": 23.0, "highest_NQR_line_MHz": 11.7}, "Ba3": {"Vzz_1e21_V_per_m2": 3.91, "asymmetry": 0.98, "isotope": "137Ba", "quadrupole_coupling_size_MHz": 22.3, "highest_NQR_line_MHz": 12.8}, "Rh": {"Vzz_1e21_V_per_m2": 3.14, "asymmetry": 0.08}}}, "ground_state": {"method": "r²SCAN+rVV10", "program": "dft", "energy_above_hull_meV_per_atom": 42, "magnetic_order": "none"}, "notes_on_the_results": {"notes": ["At Au, a coarser mesh of k-points changes the gradient by 6%.", "By Löwdin's projections, Au's d orbitals hold 9.69 electrons, and dxy + dx²−y² − (dxz + dyz)/2 − dz² is +0.01, with z along the axis of Vzz. These counts move charge from anions to cations, so they compare only between sites with like neighbours, and to about 0.03 electron. A positive imbalance makes Vzz more positive, but uneven p orbitals, which aren't counted, often outweigh it.", "At Ba1, Ba2, Ba3 and Rh, a coarser mesh of k-points may change the gradient by up to a quarter, or by 0.04 × 10²¹ V/m² where it is small.", "Where the asymmetry is near 1, Vzz's sign and axis say little.", "The remaining notes are on the crystal's structure and ground state.", "Another structure of this formula, one from Alexandria in space group C2/m too but with its atoms arranged differently, lies 14 meV per atom below the crystal."]}, "run_times": {"this_property": ["r²SCAN+rVV10 single point with electric field gradients, 2 runs (11 atoms, 800 eV cutoff): 96 s (192 k-points) and 2.2 min (360 k-points) on 16 vCPUs (Intel Xeon).", "r²SCAN+rVV10 single point (11 atoms, 192 k-points): 25 s on 16 vCPUs (Intel Xeon).", "Together these used 68 vCPU-minutes."]}}